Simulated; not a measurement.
{"formula": "ScWN3", "space_group": "P2_1/m", "property": "point defect", "of": {"defect": "N vacancy", "site": ["N", "2e", 0.783, 0.25, 0.759]}, "method": {"name": "r²SCAN supercell at one k-point, searched from several starting structures in PBEsol, corrected for its size, and set against HSE06's band edges", "program": "VASP 6.6.1, with our DFT code for the band edges and the permittivity, and pydefect 0.10.1 for the correction", "known_error": "Seven anion vacancies' levels were 0.6 eV from measured ones on average; formation energies were 0.5 eV off for Schottky and Frenkel pairs, nearly all in halides, and a like calculation of neutral oxygen vacancies was 0.8 eV off."}, "notes": ["The remaining notes are on the crystal's structure and ground state.", "The gap in r²SCAN is typically 20 to 30% too narrow, by our tests."], "caution": "Some of these results are doubtful; see the notes after them.", "structure": {"cell": {"a": 5.319, "b": 3.466, "c": 7.907, "beta": 107.91}, "sites": [["Sc", "2e", 0.0291, 0.25, 0.3276], ["W", "2e", 0.4823, 0.25, 0.8165], ["N", "2e", 0.2062, 0.25, 0.606], ["N", "2e", 0.6291, 0.25, 0.1129], ["N", "2e", 0.783, 0.25, 0.759]], "relaxed_in": "r²SCAN", "starting_structure": "a calculated one from the Open Quantum Materials Database"}, "values": {"host_band_gap_eV": 2.58, "stable_charges": [3, 2, 1, 0], "further_charges_may_be_stable": true, "transition_levels": [{"charges": "+3/+2", "above_valence_band_eV": 1.61, "below_conduction_band_eV": 0.98}, {"charges": "+2/+1", "above_valence_band_eV": 1.91, "below_conduction_band_eV": 0.68}, {"charges": "+1/0", "above_valence_band_eV": null, "below_conduction_band_eV": null}], "formation_energy_with_fermi_level_at_valence_band_top_eV": {"+3": -2.5, "+2": -0.89, "+1": 1.02, "0": null}, "formation_energy_with_fermi_level_in_mid_gap_eV": 1.38, "growth_for_these_energies": {"chemical_potentials_from_elements_at_0_K_eV": {"N": 0.0}}, "unpaired_electrons": {"+3": 0, "+2": 1, "+1": 0}, "capture_of_a_carrier": {"charge_before": 2, "captures": "hole", "zero_phonon_line_eV": 1.61, "relaxation_energy_eV": 0.68, "mean_phonon_energy_meV": 49, "huang_rhys_factor": 13.9, "classical_barrier_to_nonradiative_capture_eV": 0.32, "emission_peak_if_radiative_eV": 0.93, "emission_width_at_300_K_eV": 0.5}}, "ground_state": {"method": "r²SCAN", "program": "our DFT code", "energy_above_hull_meV_per_atom": 4, "magnetic_order": "none"}, "notes_on_the_results": {"notes": ["Charges from +3 to +1 were calculated, in a supercell of 80 atoms whose images lie 10.6 Å apart. There, at one mean-value k-point, away from Γ, VASP relaxed eight defect structures with PBEsol, and then, with r²SCAN, the best at each charge that the defect held. A relaxation stops, often at its first step in the second functional, once it is predicted to gain under 4 meV more in the first or 8 meV in the second, and that gain is counted. One that runs out of steps may have up to 50 meV left. The size correction (after Kumagai and Oba) uses a static permittivity of 14 to 24 by axis. Of three sites it is on the one that is lowest at a charge of +3, by 0.12 and 1.88 eV in PBEsol. Its other charges were started only there, and on another site its levels may differ.", "Aligned by the mean electrostatic potential, HSE06's valence-band top lies 0.43 eV below r²SCAN's, and its conduction-band bottom 0.34 eV above r²SCAN's, whose gap is 1.81 eV with the supercell's settings. These values leave out spin–orbit coupling, which hardly changes the ground state's gap. Unless it is said below, a deep level stays put while those edges move, so its depth changes by that edge's shift.", "The level (+1/0) isn't settled: at a charge of 0, its electron might trap itself in so polar a crystal, and no distortion that would trap it was calculated. It isn't known whether the defect can turn negative.", "At a charge of +3, one N atom nearby moves 2.9 Å, into the empty site (so that the vacancy is then on that atom's site), and then has 1 W at 1.78 Å and 2 Sc at 2.23 Å. At a charge of +2, with one unpaired electron and 42% of the atoms' spin on one W, one N atom nearby moves 2.8 Å, into the empty site (so that the vacancy is then on that atom's site), and then has 1 W at 1.77 Å and 2 Sc at 2.24 Å. At a charge of +1, its nearest W (at first 1.79 Å away) moves about 0.15 Å outwards.", "By these energies the crystal can't form from N₂ at 1000 K and 1 bar (−1.03 eV for N), so, of the growths that its competing phases allow, the one that needs the least of that gas is taken, whether or not it is the best. These energies put the crystal 3 meV per atom above its competing phases of other formulas, which is within the functional's error, so it is taken as level with them, which narrows the chemical potentials' range or fixes them.", "At a charge of +2 the defect can capture a hole from the valence-band top, which frees 1.61 eV. The atoms then move, by 3.0 amu^½ Å in mass-weighted distance, and give 0.68 eV to phonons, so the emission peaks at 0.93 eV. Of that relaxation, 0.15 eV is the correction for the cell's size, mostly for the ions' polarisation beyond it. The motion and its forces are only those within the cell. By the forces that set off that motion, the phonons' mean energy is 49 meV, and so the Huang–Rhys factor is 14. That makes the band 0.43 eV wide at half its height in the cold, and 0.50 eV at 300 K. The two states' parabolas cross 0.32 eV up, which is the classical barrier to capture without light. Any error in HSE06's gap passes into these energies. Stiff modes rule the phonons' mean energy, so the Huang–Rhys factor is a lower bound. In our tests in GaN, this method's emission peaks were 0.15 to 0.9 eV too low.", "These further numbers aren't settled. With a calculated band mass of 0.72 free-electron masses, a hydrogen-like model would bind the electron at a charge of 0 by roughly 0.026 eV.", "A separate search, for the crystal's doping limits, found this defect lower, with a formation energy at the valence-band top of 0.36 eV at a charge of +1 and 5.06 eV at −1, though perhaps on another site. So a stable charge or a level may be missing or wrong here.", "These numbers aren't settled, and are only for information. With the Fermi level at the valence-band top, the formation energy came out at 3.58 eV or less at a charge of 0. A bound isn't a run's energy, but that of the next charge with a weakly bound carrier added.", "With the Fermi level less than 0.83 eV above the valence-band top its energy is below zero, so it would form until it had pushed the Fermi level back.", "At a charge of +3 and +2 the vacancy has moved from the site that is named to a neighbouring one, which may be of another kind. Only the nearest neighbours are listed, so longer bonds may be left out. HSE06 often makes so wide a gap too narrow, by a few tenths of an eV or, in the widest, by over 2 eV, so levels may lie further from one edge or both than is given, and one just inside the true gap may be missed. The edges' error also passes into the formation energies of charged states, and of those with a shallow or localised carrier."]}, "run_times": {"this_property": ["Our DFT code, r²SCAN single point (10 atoms, 72 k-points): 7 s on 4 vCPUs (AMD EPYC).", "Our DFT code, HSE06 single point with band energies (10 atoms, 72 k-points, bands at 4 k-points): 72 s on 16 vCPUs (AMD EPYC).", "Our DFT code, r²SCAN single point with band energies (10 atoms, 150 k-points, bands at 4 k-points): 8 s on 4 vCPUs (AMD EPYC).", "Our DFT code, r²SCAN DFPT Γ-point phonons, permittivity and Born charges with their ground state (10 atoms, 120 k-points, further k-points of its own for the field's response): 31 s on 16 vCPUs (AMD EPYC).", "pydefect, finite-size charge corrections, 13 runs: 2 to 3 s each on 4 vCPUs (AMD EPYC), summing to 28 s.", "Its runs, timed or not, include those on the perfect crystal, and any on an element, but not those behind its hull of competing phases."]}}